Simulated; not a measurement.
{"material": "Ru(0001) on ZnWO₄(010) (wolframite structure)", "family": "metal films on oxides and halides", "design": {"metal": "Ru(0001)", "substrate": "ZnWO4(010)"}, "interface": "Ru(0001) on ZnWO₄(010) (wolframite structure)", "metal_structure": "hcp", "model": "A clean film on a clean face, at 0 K. It is strained to a common cell with at least six of its atoms to a layer, and never to a smaller one or a multiple of that, even where the two lattices match, so it usually meets the face at many different sites. The work of adhesion is the work to part them, or twice the metal's surface energy if that is less. The contact angle follows from it by the Young–Dupré equation.", "method": "r²SCAN+rVV10 with PAW at 450 eV, in the DFT code. The learned potential PET-MAD searched for the face's reconstruction and the film's placing, and DFT relaxed the lowest that it found, with the ceramic's lower half held and the film's outer layers rigid. There is no dipole correction. Each material's crystal and surface energy, and an insulator's band edges, were calculated once beforehand, and aren't among this design's timed runs.", "check_against_measurements": {"summary": "The work of adhesion was compared with published wetting, mostly read at second hand (Harding 1970, Ogino 1973, Li 1992, Gladkikh 2015, and others). Nearly all is of liquid drops, whose works were divided by 0.78, the median ratio of the liquids' measured tensions to the calculated surface energies. On 46 pairs, changes were 0.73 J/m² off, against 0.84 for predicting none, but changes of substrate alone were no better than predicting none, and Fe, Co and Ni on silica came out about 1 J/m² too low. So the least change is supported only for a change of metal. A single contact angle, fitted to all pairs, does better, at 0.60. Pairs that reacted in the laboratory were left out, though some are allowed here, such as Ti on MgO. The angle was not scored, and the height and the barrier are unchecked. Three pairs that were found later, on Y₂O₃ and BaTiO₃, were missed by 0.4 to 0.6 J/m², and leave those figures nearly as they are. Only 16 of the listed crystals were compared, so the rest are unchecked, as are films of Sb, Bi and compounds.", "properties": {"work of adhesion": {"bar": "missed, with an error in a change of 0.73 J/m² where at most 0.45 was allowed, and 73% of signs right where 80% were needed", "least_change_taken_as_resolved": "0.8 J/m²"}}, "failed": {"a work of adhesion's change between two substrates": "an error in a change of 0.68 J/m², against a bar of 0.45 and 0.60 for predicting no change"}}, "known_limit": "The work to part is the strained film's, while the metal's surface energy is the unstrained one. The contact angle, the cap on the work of adhesion and any interface energy therefore mix the two, and may be biased where the strain changes the film's area by over 5%, as it does in this cell. The size of that bias wasn't calculated.", "warnings": ["A barrier below about 1 eV may be no barrier at all, since r²SCAN's Fermi level stops near its own conduction edge, which lies up to 0.8 eV below HSE06's.", "There is no Hubbard U, and no spin unless the metal is a magnet, so electrons that pass to the oxide's cations are poorly described."], "work_of_adhesion_J_per_m2": 1.43, "work_to_part_J_per_m2": 1.43, "work_to_part_before_sides_relax_J_per_m2": 1.88, "work_to_part_by_PET_MAD_J_per_m2": 0.87, "given_back_as_sides_relax_J_per_m2": {"film": 0.05, "ceramic": 0.4}, "contact_angle_degrees": 124, "metal_surface_energy_J_per_m2": 3.24, "ceramic_surface_energy_mean_of_both_faces_J_per_m2": 0.68, "first_layer_above_highest_ceramic_atom_angstrom": 1.93, "first_layer_to_nearest_ceramic_atom": {"Ru–O": {"least_angstrom": 2.1, "mean_angstrom": 2.41, "film_atoms": 10, "film_atoms_near_the_least": 6, "near_means_within_angstrom": 0.35}, "Ru–Zn": {"least_angstrom": 2.63, "mean_angstrom": 2.96, "film_atoms": 10, "film_atoms_near_the_least": 6, "near_means_within_angstrom": 0.35}, "Ru–W": {"least_angstrom": 3.5, "mean_angstrom": 3.69, "film_atoms": 10, "film_atoms_near_the_least": 6, "near_means_within_angstrom": 0.35}}, "in_the_top_angstrom_of_a_cell_of_the_bare_face": "2 O and 1 Zn", "area_angstrom2": 68.5, "film_principal_strains": [0.051, 0.0353], "angle_as_laid_between_film_shortest_in_plane_bond_and_face_shortest_repeat_degrees": 0.0, "k_mesh": [5, 2, 1], "electron_barrier_with_HSE06_edges_eV": 0.53, "ceramic_HSE06_gap_on_its_mesh_eV": 4.42, "barrier_range_over_the_middle_atoms_eV": 0.18, "barrier_definition": "The bulk's HSE06 conduction edge, lined up on the electrostatic potential at the slab's middle atoms, less the slab's r²SCAN+rVV10 Fermi level. The range is the span of those atoms' line-ups. That span is between single sites of a thin, relaxed slab, and isn't the mean's error. In 173 test designs the innermost atoms alone moved the mean by at most about 0.25 eV.", "bulk_HSE06_and_r2SCAN_edges_seconds_on_16_CPUs": 89, "crystals": ["ZnWO₄ is indexed in P2/c, with a = 4.657 Å, b = 5.696 Å, c = 4.901 Å, β = 90.5°, as DFT relaxed it. It started from the Crystallography Open Database's entry 1520641, which PET-MAD relaxed first."], "structure_relaxed_by_PET_MAD": {"cell_angstrom": [[-4.901, 0.0, 0.0], [0.114, -13.971, 0.0], [0.0, 0.0, 29.425]], "elements": ["O", "O", "O", "O", "O", "O", "Zn", "Zn", "Zn", "W", "W", "W", "O", "O", "O", "O", "O", "O", "O", "O", "O", "O", "O", "O", "W", "W", "W", "Zn", "Zn", "Zn", "O", "O", "O", "O", "O", "O", "O", "O", "O", "O", "O", "O", "Zn", "Zn", "Zn", "W", "W", "W", "O", "O", "O", "O", "O", "O", "O", "O", "O", "O", "O", "O", "W", "W", "W", "Zn", "Zn", "Zn", "O", "O", "O", "O", "O", "O", "Ru", "Ru", "Ru", "Ru", "Ru", "Ru", "Ru", "Ru", "Ru", "Ru", "Ru", "Ru", "Ru", "Ru", "Ru", "Ru", "Ru", "Ru", "Ru", "Ru", "Ru", "Ru", "Ru", "Ru", "Ru", "Ru", "Ru", "Ru", "Ru", "Ru", "Ru", "Ru", "Ru", "Ru", "Ru", "Ru", "Ru", "Ru", "Ru", "Ru"], "positions_angstrom": [[-2.04, -8.113, 5.503], [-2.078, -3.456, 5.503], [-2.002, -12.769, 5.503], [-0.279, -5.847, 5.5], [-0.317, -1.19, 5.5], [-0.241, -10.504, 5.5], [-3.591, -9.308, 6.032], [-3.629, -4.651, 6.032], [-3.553, -13.964, 6.032], [-1.161, -6.977, 6.558], [-1.199, -2.32, 6.558], [-1.123, -11.633, 6.558], [-4.554, -8.014, 7.081], [-4.592, -3.357, 7.081], [-4.516, -12.67, 7.081], [-2.671, -5.949, 7.081], [-2.709, -1.292, 7.081], [-2.633, -10.606, 7.081], [-0.248, -5.97, 8.253], [-0.286, -1.313, 8.253], [-0.21, -10.627, 8.253], [-2.083, -7.998, 8.256], [-2.121, -3.341, 8.256], [-2.045, -12.655, 8.256], [-3.616, -6.988, 8.725], [-3.654, -2.331, 8.725], [-3.578, -11.645, 8.725], [-1.186, -4.659, 9.477], [-1.225, -0.002, 9.477], [-1.148, -9.316, 9.477], [-2.878, -5.79, 9.826], [-2.916, -1.134, 9.826], [-2.84, -10.447, 9.826], [-4.36, -8.18, 9.826], [-4.398, -3.523, 9.826], [-4.322, -12.837, 9.826], [-1.908, -8.173, 11.249], [-1.936, -3.525, 11.283], [-1.875, -12.829, 11.222], [-0.426, -5.792, 11.24], [-0.47, -1.142, 11.275], [-0.4, -10.443, 11.246], [-3.602, -9.314, 11.478], [-3.643, -4.641, 11.487], [-3.67, -0.014, 11.48], [-1.166, -6.98, 12.339], [-1.201, -2.331, 12.379], [-1.142, -11.647, 12.328], [-4.517, -7.998, 12.796], [-4.543, -3.334, 12.845], [-4.49, -12.663, 12.765], [-2.72, -5.956, 12.781], [-2.765, -1.319, 12.819], [-2.691, -10.616, 12.79], [-0.263, -5.912, 13.983], [-0.317, -1.292, 14.05], [-0.219, -10.579, 14.002], [-2.078, -8.034, 14.012], [-2.089, -3.34, 14.073], [-2.045, -12.704, 13.952], [-3.616, -6.959, 14.365], [-3.648, -2.295, 14.444], [-3.592, -11.655, 14.356], [-1.19, -4.657, 15.269], [-1.22, 0.027, 15.243], [-1.147, -9.307, 15.294], [-2.802, -5.872, 15.555], [-2.915, -1.09, 15.586], [-2.745, -10.665, 15.613], [-4.43, -8.0, 15.61], [-4.355, -3.429, 15.677], [-4.427, -12.743, 15.537], [-0.031, -1.685, 17.713], [-2.521, -0.37, 17.607], [0.057, -4.361, 17.622], [-2.416, -3.097, 17.722], [0.091, -7.352, 17.648], [-2.46, -5.852, 17.62], [0.048, -10.045, 17.718], [-2.39, -8.674, 17.718], [0.132, -12.845, 17.605], [-2.394, -11.373, 17.649], [-0.811, -3.096, 19.698], [-3.271, -1.674, 19.717], [-0.78, -5.869, 19.622], [-3.24, -4.501, 19.691], [-0.762, -8.646, 19.693], [-3.223, -7.24, 19.684], [-0.753, -11.493, 19.657], [-3.184, -10.079, 19.726], [-0.854, -0.256, 19.643], [-3.162, -12.864, 19.637], [0.004, -1.68, 21.797], [-2.458, -0.282, 21.797], [0.027, -4.474, 21.797], [-2.435, -3.077, 21.797], [0.05, -7.268, 21.797], [-2.412, -5.871, 21.797], [0.073, -10.062, 21.797], [-2.389, -8.665, 21.797], [0.096, -12.856, 21.797], [-2.366, -11.459, 21.797], [-0.801, -3.077, 23.925], [-3.263, -1.68, 23.925], [-0.778, -5.871, 23.925], [-3.24, -4.474, 23.925], [-0.756, -8.665, 23.925], [-3.218, -7.268, 23.925], [-0.733, -11.459, 23.925], [-3.195, -10.062, 23.925], [-0.824, -0.282, 23.925], [-3.172, -12.856, 23.925]]}, "structure_relaxed_by_DFT": {"cell_angstrom": [[-4.901, 0.0, 0.0], [0.114, -13.971, 0.0], [0.0, 0.0, 29.425]], "elements": ["O", "O", "O", "O", "O", "O", "Zn", "Zn", "Zn", "W", "W", "W", "O", "O", "O", "O", "O", "O", "O", "O", "O", "O", "O", "O", "W", "W", "W", "Zn", "Zn", "Zn", "O", "O", "O", "O", "O", "O", "O", "O", "O", "O", "O", "O", "Zn", "Zn", "Zn", "W", "W", "W", "O", "O", "O", "O", "O", "O", "O", "O", "O", "O", "O", "O", "W", "W", "W", "Zn", "Zn", "Zn", "O", "O", "O", "O", "O", "O", "Ru", "Ru", "Ru", "Ru", "Ru", "Ru", "Ru", "Ru", "Ru", "Ru", "Ru", "Ru", "Ru", "Ru", "Ru", "Ru", "Ru", "Ru", "Ru", "Ru", "Ru", "Ru", "Ru", "Ru", "Ru", "Ru", "Ru", "Ru", "Ru", "Ru", "Ru", "Ru", "Ru", "Ru", "Ru", "Ru", "Ru", "Ru", "Ru", "Ru"], "positions_angstrom": [[-2.04, -8.113, 5.503], [-2.078, -3.456, 5.503], [-2.002, -12.769, 5.503], [-0.279, -5.847, 5.5], [-0.317, -1.19, 5.5], [-0.241, -10.504, 5.5], [-3.591, -9.308, 6.032], [-3.629, -4.651, 6.032], [-3.553, -13.964, 6.032], [-1.161, -6.977, 6.558], [-1.199, -2.32, 6.558], [-1.123, -11.633, 6.558], [-4.554, -8.014, 7.081], [-4.592, -3.357, 7.081], [-4.516, -12.67, 7.081], [-2.671, -5.949, 7.081], [-2.709, -1.292, 7.081], [-2.633, -10.606, 7.081], [-0.248, -5.97, 8.253], [-0.286, -1.313, 8.253], [-0.21, -10.627, 8.253], [-2.083, -7.998, 8.256], [-2.121, -3.341, 8.256], [-2.045, -12.655, 8.256], [-3.616, -6.988, 8.725], [-3.654, -2.331, 8.725], [-3.578, -11.645, 8.725], [-1.186, -4.659, 9.477], [-1.225, -0.002, 9.477], [-1.148, -9.316, 9.477], [-2.878, -5.79, 9.826], [-2.916, -1.134, 9.826], [-2.84, -10.447, 9.826], [-4.36, -8.18, 9.826], [-4.398, -3.523, 9.826], [-4.322, -12.837, 9.826], [-1.906, -8.172, 11.206], [-1.941, -3.528, 11.252], [-1.886, -12.836, 11.18], [-0.41, -5.798, 11.21], [-0.455, -1.157, 11.242], [-0.399, -10.455, 11.202], [-3.603, -9.317, 11.517], [-3.641, -4.649, 11.538], [-3.665, -0.022, 11.525], [-1.157, -6.992, 12.321], [-1.191, -2.342, 12.364], [-1.149, -11.652, 12.305], [-4.51, -8.009, 12.764], [-4.546, -3.353, 12.828], [-4.516, -12.69, 12.724], [-2.69, -5.951, 12.75], [-2.743, -1.319, 12.796], [-2.695, -10.624, 12.754], [-0.255, -5.932, 13.959], [-0.314, -1.304, 14.013], [-0.244, -10.598, 13.944], [-2.048, -8.036, 13.957], [-2.071, -3.344, 14.036], [-2.051, -12.707, 13.908], [-3.598, -6.97, 14.342], [-3.632, -2.298, 14.417], [-3.612, -11.669, 14.321], [-1.181, -4.68, 15.258], [-1.232, 0.025, 15.21], [-1.156, -9.319, 15.291], [-2.8, -5.863, 15.516], [-2.93, -1.087, 15.571], [-2.819, -10.682, 15.587], [-4.323, -8.043, 15.589], [-4.299, -3.428, 15.676], [-4.432, -12.781, 15.484], [0.014, -1.691, 17.646], [-2.527, -0.344, 17.554], [0.062, -4.345, 17.55], [-2.463, -3.074, 17.647], [0.088, -7.336, 17.601], [-2.465, -5.861, 17.586], [0.034, -10.033, 17.651], [-2.372, -8.646, 17.656], [0.154, -12.826, 17.564], [-2.41, -11.356, 17.607], [-0.832, -3.072, 19.597], [-3.271, -1.666, 19.644], [-0.775, -5.854, 19.56], [-3.25, -4.468, 19.623], [-0.769, -8.646, 19.613], [-3.232, -7.236, 19.625], [-0.744, -11.467, 19.59], [-3.197, -10.044, 19.646], [-0.841, -0.258, 19.572], [-3.17, -12.844, 19.585], [0.001, -1.664, 21.67], [-2.461, -0.267, 21.67], [0.024, -4.458, 21.67], [-2.438, -3.061, 21.67], [0.047, -7.252, 21.67], [-2.416, -5.855, 21.67], [0.069, -10.046, 21.67], [-2.393, -8.649, 21.67], [0.092, -12.84, 21.67], [-2.37, -11.444, 21.67], [-0.804, -3.061, 23.798], [-3.266, -1.664, 23.798], [-0.782, -5.855, 23.798], [-3.244, -4.458, 23.798], [-0.759, -8.649, 23.798], [-3.221, -7.252, 23.798], [-0.736, -11.444, 23.798], [-3.198, -10.046, 23.798], [-0.827, -0.267, 23.798], [-3.175, -12.84, 23.798]]}, "notes_on_the_results": {"warnings": ["The ceramic itself would cleave for less than the work of adhesion, at 1.35 J/m²."]}, "run_times": ["search of a film's placings with PET-MAD (112 atoms): 71 s on 16 vCPUs (AMD EPYC).", "r²SCAN+rVV10 relaxation of a slab, 5 runs (40 to 112 atoms): 43 to 237 s each on 16 vCPUs (AMD EPYC).", "r²SCAN+rVV10 levels of a slab (112 atoms): 68 s on 16 vCPUs (AMD EPYC)."]}